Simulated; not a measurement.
{"formula": "Hf2NiAsP", "space_group": "P6_3/mmc", "property": "relaxed structure and formation energy", "method": {"name": "r²SCAN", "program": "dft", "known_error": "On compounds other than oxides and halides in our tests, it missed measured formation enthalpies by 0.06 eV per atom and volumes by 1.6% on average. Its competing phases and elements may have used any of our builds. Put on one zero, their energies agreed within 0.13 meV per atom in nine of ten, but about one magnetic run in fifty ended in another state."}, "notes": ["A learned potential took the relaxation's first steps, and DFT finished it. No distortion of lower symmetry was looked for, except any that an order of spins or orbitals brings, so the crystal may be unstable against one.", "The values with spin–orbit coupling rest on a further run, with no atom moved. All the others leave it out.", "The hull is built from a list of measured and predicted phases of these elements, in the same method. Most of those were relaxed by a learned potential and then loosely by DFT, which in a few left the potential's cell as it was.", "In our tests the cohesive energies of 22 transition metals missed by 0.4 eV per atom on average, and a compound carries its elements' errors in proportion.", "The states at the Fermi level are averaged over about 0.1 eV.", "Our list of phases has no other structure of this formula, so none was compared."], "values": {"formation_energy_eV_per_atom": -1.1, "energy_above_hull_meV_per_atom": 57, "cohesive_energy_eV_per_atom": 5.83, "band_gap_eV": 0.0, "states_at_fermi_level_per_eV_per_atom": 0.16, "unenhanced_sommerfeld_coefficient_mJ_per_K2_per_mol_of_atoms": 0.38, "density_g_per_cm3": 10.62, "volume_Å3_per_atom": 16.31, "magnetic_order": "none", "formation_energy_with_spin_orbit_eV_per_atom": -1.097, "band_gap_with_spin_orbit_eV": 0.0, "states_at_fermi_level_with_spin_orbit_per_eV_per_atom": 0.16, "dimensions_of_bonding": 3, "is_polar": false, "nearest_neighbours_Å": {"Ni–As": 2.22, "Hf–P": 2.6}, "neighbours": {"Hf": "3 P at 2.60 Å, 3 Ni at 2.88 Å, 3 As at 2.88 Å and 3 Hf at 3.50 Å [HfP₃As₃ octahedron, angles 83 to 95°]", "Ni": "3 As at 2.22 Å and 6 Hf at 2.88 Å [NiAs₃ trigonal plane]", "As": "3 Ni at 2.22 Å and 6 Hf at 2.88 Å", "P": "6 Hf at 2.60 Å"}, "shortest_distances_of_other_pairs_Å": {"Ni–Ni": 3.84}, "lowest_mixture_of_other_formulas": [{"formula": "HfNiP", "space_group": "P-6m2", "share_of_atoms": 0.6, "formation_energy_eV_per_atom": -1.16, "structure_is_from": "Alexandria"}, {"formula": "HfAs", "space_group": "P6_3/mmc", "share_of_atoms": 0.4, "formation_energy_eV_per_atom": -1.151, "structure_is_from": "the Materials Project"}], "energy_above_that_mixture_meV_per_atom": 57}, "structure": {"cell": {"a": 3.837, "c": 12.793}, "sites": [["Hf", "4f", "1/3", "2/3", 0.6057], ["Ni", "2b", 0, 0, 0.25], ["As", "2c", "1/3", "2/3", 0.25], ["P", "2a", 0, 0, 0]], "relaxed_in": "r²SCAN", "before_relaxation": {"source": "a calculated one from the Open Quantum Materials Database", "space_group": "P6_3/mmc", "cell": {"a": 3.875, "c": 12.697}, "sites": [["Hf", "4f", "1/3", "2/3", 0.6052], ["Ni", "2b", 0, 0, 0.25], ["As", "2c", "1/3", "2/3", 0.25], ["P", "2a", 0, 0, 0]]}}, "notes_on_the_results": {"notes": ["Through its 3 As and 3 P, Hf shares a face with 1 Hf, edges with 9 Hf and 3 Ni, and corners with 9 Hf (Hf–P/As–Hf 135 to 180°) and 3 Ni. Through its 3 As, Ni shares edges with 6 Hf, and corners with 6 Hf and 6 Ni (Ni–As–Ni 120°).", "The formation energy is relative to hcp Hf, ferromagnetic fcc Ni, black As (not its usual form) and black P (measured enthalpies usually start from red P or else from white P, which lies higher).", "No lower state came from starting with parallel spins.", "Its electrons could fill whole bands, but these overlap the next by at least 0.77 eV."]}, "run_times": {"relaxation_and_ground_state": ["The learned potential PET-OMat, first guess at the structure, which DFT may not use (10 atoms): 14 s on 4 vCPUs (AMD EPYC).", "r²SCAN single point, 5 runs (10 atoms): from 12 s (243 k-points, light settings) to 25 s (676 k-points) on 4 vCPUs (Intel Xeon), summing to 92 s.", "r²SCAN relaxation (10 atoms, 300 k-points, 4 steps): 26 s on 4 vCPUs (Intel Xeon).", "r²SCAN single point with band energies, 2 runs (10 atoms, 300 k-points): 9 s (bands at 152 k-points) and 11 s (bands at 389 k-points) on 16 vCPUs (Intel Xeon).", "r²SCAN single point with band energies, 2 runs (10 atoms, 300 k-points): 15 s (bands at 14 k-points) and 16 s (bands at 20 k-points) on 4 vCPUs (Intel Xeon).", "r²SCAN single point with density of states (10 atoms, 192 k-points, 1,536-point k-mesh for the density of states): 27 s on 4 vCPUs (Intel Xeon).", "r²SCAN+SOC single point with density of states (10 atoms, 192 k-points, 1,536-point k-mesh for the density of states): 20 s on 16 vCPUs (Intel Xeon).", "Together these used 23 vCPU-minutes."]}}